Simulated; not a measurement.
{"material": "amorphous Hf₅₃Zr₄₇ oxynitride with 25% N", "nominal_atomic_percent": {"Hf": 19.08, "N": 16.0, "O": 48.0, "Zr": 16.92}, "how_its_cells_were_made": "The learned potential PET-MAD-S 1.6 cooled 6 melts of about 100 atoms (starting temperature 4300 to 4500 K) at 95 to 290 K/ps, with its pressure corrected to DFT's, to 45% of their starting temperature, and then to 300 K in a few ps. VASP, in r²SCAN+rVV10 without spin, then relaxed each glass's atoms and volume at 0 K. Springs kept the hot anions from pairing. So fast a quench leaves more disorder than a real glass has, and the composition may really crystallise or unmix.", "cell": "Number 5 of 6. One cell's values scatter about the glass's.", "atoms_in_the_cell": {"Hf": 19, "N": 16, "O": 48, "Zr": 17}, "structure": {"method": "A learned potential's quench, last relaxed in r²SCAN+rVV10 by our DFT code.", "cubic_cell_side_angstrom": 10.88, "positions_angstrom": {"Hf": [[0.77, 8.46, 7.35], [4.21, 1.28, 4.91], [9.69, 3.11, 3.15], [7.74, 1.48, 5.42], [7.69, 8.74, 0.07], [4.67, 3.1, 0.26], [7.93, 1.33, 0.23], [0.16, 7.28, 10.2], [3.31, 6.55, 9.35], [1.07, 4.6, 0.96], [8.33, 4.65, 10.6], [5.47, 6.15, 0.95], [9.32, 6.53, 2.0], [3.75, 8.9, 4.48], [2.54, 7.15, 1.74], [1.04, 6.07, 4.27], [8.29, 7.72, 7.27], [10.31, 10.65, 5.23], [6.46, 2.59, 2.73]], "N": [[7.54, 8.98, 8.75], [6.75, 7.37, 5.94], [5.49, 5.02, 5.21], [0.44, 6.26, 2.28], [0.87, 0.25, 0.78], [7.29, 9.46, 1.95], [9.71, 9.06, 6.75], [3.01, 9.05, 8.67], [9.11, 0.82, 6.8], [10.29, 1.83, 4.7], [1.57, 3.62, 10.01], [5.91, 1.46, 1.02], [10.63, 4.51, 4.46], [5.56, 4.27, 1.83], [7.41, 6.5, 0.29], [9.0, 10.48, 10.85]], "O": [[3.97, 7.55, 0.26], [9.39, 2.66, 10.46], [8.75, 4.48, 1.8], [10.22, 5.53, 0.03], [5.75, 9.53, 10.77], [1.26, 10.2, 6.41], [7.57, 2.98, 7.08], [6.13, 0.84, 3.76], [2.67, 5.08, 2.09], [4.41, 2.73, 9.1], [9.24, 4.5, 8.68], [4.42, 5.11, 10.44], [2.29, 1.88, 4.13], [9.55, 8.36, 3.14], [8.87, 5.82, 6.43], [0.5, 6.9, 6.03], [3.09, 2.3, 1.2], [5.51, 8.98, 3.68], [3.53, 7.52, 5.88], [9.59, 8.02, 0.59], [5.11, 7.18, 8.53], [8.4, 1.8, 2.15], [7.72, 1.08, 9.0], [4.99, 0.2, 8.32], [5.82, 1.49, 6.22], [2.44, 4.73, 4.79], [7.78, 3.3, 4.26], [2.2, 0.87, 9.31], [0.38, 10.55, 3.33], [0.24, 9.21, 9.2], [4.7, 2.86, 3.8], [0.34, 2.86, 1.73], [3.68, 10.78, 3.41], [1.84, 6.28, 10.81], [8.36, 10.46, 4.61], [1.18, 8.56, 0.79], [3.47, 10.37, 1.06], [10.59, 1.11, 8.82], [2.19, 7.96, 3.56], [1.34, 6.69, 8.46], [4.48, 6.71, 2.69], [2.93, 1.97, 6.66], [3.98, 10.31, 5.89], [6.85, 3.3, 10.1], [3.47, 5.13, 7.83], [7.74, 6.56, 3.39], [0.56, 3.55, 7.26], [9.78, 7.01, 8.57]], "Zr": [[5.44, 10.44, 1.96], [2.94, 10.85, 7.59], [5.42, 9.21, 8.89], [6.08, 2.0, 8.19], [0.54, 1.86, 10.49], [9.24, 2.51, 8.18], [9.27, 10.38, 8.52], [1.02, 3.0, 5.26], [10.37, 9.76, 1.62], [4.94, 6.41, 6.57], [7.58, 8.72, 3.82], [4.19, 4.79, 3.59], [2.22, 9.96, 10.48], [10.58, 5.46, 7.42], [7.45, 5.44, 5.01], [2.17, 0.88, 2.32], [2.62, 3.35, 8.3]]}}, "density": {"method": "The volume that VASP's r²SCAN+rVV10 gave after the learned potential's quench.", "known_error": "It was 4% from the measured density (root mean square) in 45 oxide glasses and dense films.", "g_per_cm3": 7.65}, "thermal_conductivity": {"method": "Calculated by the harmonic theory of Allen and Feldman, in r²SCAN+rVV10 without spin, by our plane-wave PAW DFT code. That relaxed the cell's atoms again at its volume, to 0.003 eV/Å, and found its force constants by perturbation theory, at 500 eV and Γ. They were interpolated to 4×4×4 wavevectors, with the long-ranged forces of the Born charges. A mode's diffusivity sums its couplings to the others by the heat flux, and we gave that sum's delta function a Gaussian's standard deviation of 1.1 meV, which is four spacings of the lower half of the modes. The modes have Bose–Einstein statistics, and the structure is frozen at every temperature. Anharmonicity, the long free paths of sound waves, any electrons' heat and a film's interfaces are left out.", "known_error": "It usually reads low, and it failed its check on films. For about 55 bulk oxide glasses at room temperature, it gave a median 0.8 of the measured value, and 0.65 to 1.1 for eight in ten. About a quarter of those were measured as diffusivities, which we multiplied by our own heat capacities. For 19 oxide and nitride films the median was 0.8 too, but that range was 0.5 to 1.6, and it predicted the changes between one laboratory's films no better than assuming none. In–Zn and In–Ga–Zn oxides read 0.45 to 0.75, and no oxide of Hf or Zr could be checked. Other temperatures are nearly unchecked, and the cold values can be much lower still, as Si₃N₄'s was at 100 K.", "cautions": ["Some of these results are doubtful; see the notes after them."], "at_300_k_w_per_m_k": 0.873, "along_x_y_and_z_at_300_k_w_per_m_k": [0.854, 0.854, 0.912], "by_temperature_w_per_m_k": {"100 K": 0.43, "150 K": 0.596, "200 K": 0.721, "250 K": 0.81, "300 K": 0.873, "400 K": 0.952, "500 K": 0.996, "600 K": 1.02}, "notes_on_the_results": {"cautions": ["In this cell, some interpolated modes away from Γ are imaginary, and are left out."]}}, "dielectric_response": {"method": "Perturbation theory in r²SCAN+rVV10 by our DFT code, on a shifted 2×2×2 mesh, with the ions' part from the harmonic modes at Γ. One soft mode can dominate that part in a cell.", "known_error": "These weren't themselves checked against measurements. In 356 oxide cells both constants were a median 2% above those of a method in VASP, whose static constant erred by about 25% against measured oxides. That one was 1.6 to 1.8 times too high for five of nine films with much La or Zr, and only 0.4 to 0.6 of the four highest measured constants, those of Nb₂O₅, SrTa₂O₆, LaLuO₃ and a bismuth borate.", "electronic_dielectric_constant": 5.38, "static_dielectric_constant": 28.4, "mean_born_charges_e": {"Hf": 4.95, "N": -3.28, "O": -2.65, "Zr": 5.05}}, "notes_on_the_results": {"remarks": ["2 of the 6 melts showed Bragg peaks at first, and ended amorphous only when cooled again, faster."]}, "run_times": ["r²SCAN+rVV10 relaxation, perturbation theory with a field and Allen–Feldman sums in our DFT code (100 atoms): 868 s on 16 vCPUs (AMD EPYC)."]}